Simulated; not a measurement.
{"formula": "NaTcO4", "space_group": "I4_1/a", "property": "lattice thermal conductivity", "of": {"temperature_K": 300}, "method": {"name": "the phonons' Boltzmann equation with three-phonon, four-phonon and isotope scattering, and wave-like tunnelling between branches, on forces from r²SCAN", "program": "The DFT code, and phono3py 4.13, with our own scripts for the force constants, the four-phonon rates and the isotopes' scattering", "known_error": "In our test of r²SCAN near 300 K on 7 crystals with such strongly damped phonons, it was typically a factor of 1.4 from the measured value, and mostly too low. Our first tests had four-phonon rates from the quartic constants alone. With this record's method, on r²SCAN's or r²SCAN+rVV10's forces from the DFT code, 68 crystals' conductivities near 300 K lay a median of 12% above their measured values, and missed them by a factor of 1.3 on average. Most of those have no molecular ion."}, "notes": ["The crystal is taken as perfectly ordered, and any mixing of its elements on one kind of site, as in a solid solution, would usually lower the conductivity, and greatly if their masses differ widely.", "The conductivity is a mean over directions, for the perfect lattice as it is at 0 K, whether or not that survives to this temperature.", "The force constants were fitted to the forces in 118 randomly displaced supercells, with Born charges found by perturbation theory with r²SCAN.", "The strongest bonds set the cubic forces' share, which says little of a loosely held atom.", "The carriers' medians are weighted by the heat that each mode carries, and that of the free path needn't be the product of the other two. These medians follow whichever modes still carry the heat, so more scattering can raise them.", "Branches are counted from the lowest at each wavevector.", "The phonons' mesh has 810 wavevectors, and a listed mode's share of the heat is that of all its equivalent wavevectors together. The modes nearest Γ also stand for the longer waves that the mesh misses, so their shares, and those of the lowest frequencies, depend on the mesh. The four-phonon rates are sampled at random, so the lifetime and share of a mode that is scattered mostly that way can be far off.", "Tunnelling between branches is in the conductivity, and is left out of the shares of the heat and of the medians.", "Tc is taken as one isotope, and the defects that radioactive decay leaves in a real crystal, which lower its conductivity, are left out.", "Wavevectors q are in the reciprocal axes of the conventional cell.", "The remaining notes are on the crystal's structure and ground state.", "The gap in r²SCAN is typically 20 to 30% too narrow, by our tests."], "caution": "Some of these results are doubtful; see the notes after them.", "structure": {"origin_choice": 2, "cell": {"a": 5.305, "c": 11.659}, "sites": [["Na", "4a", 0, 0.25, 0.125], ["Tc", "4b", 0, 0.25, 0.625], ["O", "16f", 0.133, 0.0177, 0.7078]], "relaxed_in": "r²SCAN", "starting_structure": "a calculated one from the Open Quantum Materials Database"}, "values": {"conductivity_W_per_m_K": 0.96, "conductivity_by_axis_W_per_m_K": {"a": 1.0, "b": 1.0, "c": 0.86}, "isotopically_pure_conductivity_W_per_m_K": null, "conductivity_in_100_nm_grains_W_per_m_K": 0.91, "conductivity_by_axis_within_one_100_nm_grain_W_per_m_K": {"a": 0.95, "b": 0.95, "c": 0.82}, "frequency_below_which_heat_is_carried_in_100_nm_grains_cm-1": {"50%": 73, "90%": 909}, "percent_of_heat_by_the_lowest_three_branches_in_100_nm_grains": 53, "lattice_thermal_diffusivity_mm2_per_s": 0.42, "isochoric_heat_capacity_MJ_per_m3_K": 2.29, "heat_carriers": {"median_free_path_nm": 3.4, "median_speed_km_per_s": 1.6, "median_lifetime_ps": 2.1, "percent_of_heat_capacity_that_carries_half_the_heat": 3.5}, "frequency_below_which_heat_is_carried_cm-1": {"50%": 64, "90%": 909}, "percent_of_heat_by_frequency_cm-1": {"0 to 100": 62, "100 to 200": 11, "200 to 300": 1, "300 to 400": 9, "400 to 500": 0, "500 to 600": 0, "600 to 700": 0, "700 to 800": 0, "800 to 900": 4, "900 to 1000": 13}, "percent_of_heat_by_branch": {"1": 14, "2": 19, "3": 22, "4": 3, "5": 4, "6": 2, "7 to 36": 36}, "modes_that_carry_the_most_heat": [{"branch": 3, "at": "q = (1/9, 0, 0)", "equivalent_wavevectors": 4, "frequency_cm-1": 26, "speed_km_per_s": 3.7, "lifetime_ps": 8.5, "percent_of_heat": 4.1}, {"branch": 3, "at": "q = (1/9, 0, 1/5)", "equivalent_wavevectors": 8, "frequency_cm-1": 34, "speed_km_per_s": 3.6, "lifetime_ps": 3.9, "percent_of_heat": 2.8}, {"branch": 1, "at": "q = (1/9, 0, 1/5)", "equivalent_wavevectors": 8, "frequency_cm-1": 18, "speed_km_per_s": 2.0, "lifetime_ps": 9.8, "percent_of_heat": 2.1}, {"branch": 3, "at": "q = (0, 0, 1/5)", "equivalent_wavevectors": 2, "frequency_cm-1": 21, "speed_km_per_s": 3.5, "lifetime_ps": 11, "percent_of_heat": 1.8}, {"branch": 2, "at": "q = (1/9, 1/9, 0)", "equivalent_wavevectors": 4, "frequency_cm-1": 23, "speed_km_per_s": 2.3, "lifetime_ps": 11, "percent_of_heat": 1.7}, {"branch": 2, "at": "q = (1/9, 1/9, 1/5)", "equivalent_wavevectors": 8, "frequency_cm-1": 26, "speed_km_per_s": 2.3, "lifetime_ps": 6.3, "percent_of_heat": 1.6}, {"branch": 3, "at": "q = (1/9, 1/9, 1/5)", "equivalent_wavevectors": 8, "frequency_cm-1": 41, "speed_km_per_s": 3.4, "lifetime_ps": 2.3, "percent_of_heat": 1.3}, {"branch": 2, "at": "q = (1/9, 0, 0)", "equivalent_wavevectors": 4, "frequency_cm-1": 14, "speed_km_per_s": 2.0, "lifetime_ps": 8.0, "percent_of_heat": 1.2}], "heat_capacity_weighted_anharmonic_linewidth_percent_of_frequency": 5.6, "cubic_forces_at_classical_thermal_displacements_percent_of_harmonic": 14, "four_phonon_percent_of_heat_carrying_phonons_scattering": 28, "tunnelling_percent_of_conductivity": 25}, "ground_state": {"method": "r²SCAN", "program": "dft", "energy_above_hull_meV_per_atom": 0, "magnetic_order": "none"}, "notes_on_the_results": {"notes": ["The isotopes' scattering is by Tamura's formula, with each atom's density of modes from our own sum over 27,777 wavevectors, in place of phono3py's widths.", "The four-phonon rates are our own sum of the golden rule. Beside the quartic constants, their amplitude has the cubic ones in second order, which cancel much of the quartic term where stiff bonds swing.", "Resonances, which the three-phonon rates already count, are subtracted from the four-phonon ones, and a rate that then falls below zero is set to zero.", "The isotopically pure conductivity isn't given, since it's sensitive to the four-phonon rates. A mode whose rate is set to zero may be left with hardly any scattering but the isotopes'.", "The conductivity would be 40% higher without four-phonon scattering, and unchanged in the relaxation-time approximation.", "Our own correction for the longest sound waves, which phono3py's mesh samples poorly, gives 6% of the conductivity.", "The grains' walls are taken to scatter every phonon. The conductivity in grains includes 0.24 W/(m K) of tunnelling, which was calculated again with the walls' scattering added to the modes' widths. The values by axis within one grain include tunnelling.", "Tunnelling isn't calculated again for the mean value without four-phonon scattering, but is held at 0.24 W/(m K).", "By the fitted force constants, the lowest optical mode at Γ is 100 cm⁻¹, moving the atoms mostly along c, with 66% of its kinetic energy on Tc and 27% on O; and the lowest mode of the waves that double the cell, at the zone-boundary point q = (0, 0, 1), is 42 cm⁻¹, moving the atoms mostly perpendicular to c, with 49% of its kinetic energy on Tc and 49% on O. A mode can be low because its atoms are heavy, so these shares needn't show which atom is held most loosely.", "At 300 K its phonons are strongly damped. Heat then also shifts their frequencies, which is left out, and can change the value by a third or more.", "A separate calculation of its harmonic spectrum, by frozen waves, found no imaginary mode at its own wavevectors.", "The remaining notes are on the crystal's structure and ground state.", "Learned potentials relaxed some other structures of this formula and put them higher, and DFT didn't calculate them, so one may still be lower."]}, "run_times": {"this_property": ["Drawing of randomly displaced supercells: 2 s on 4 vCPUs (AMD EPYC).", "r²SCAN single point, 102 runs: from 8 s (36 atoms, 4 k-points) to 22 s (48 atoms, 2×2×2 k-mesh) on 4 vCPUs (AMD EPYC), summing to 26 min.", "r²SCAN single point, 20 runs: from 7 s (36 atoms, 18 k-points) to 17 s (60 atoms, 2×2×2 k-mesh) on 16 vCPUs (AMD EPYC), summing to 2.9 min.", "r²SCAN DFPT permittivity and Born charges with their ground state (12 atoms, 75 k-points, further k-points of its own for the field's response): 8 s on 16 vCPUs (AMD EPYC).", "phono3py and our own script, phonon Boltzmann transport with three-phonon scattering and randomly sampled four-phonon processes, after a fit of force constants to given forces (12 atoms, 810 three-phonon q-points): 14 min on 16 vCPUs (AMD EPYC).", "Together these used 6.2 vCPU-hours."]}}